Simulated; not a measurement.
{"step": "AlH(CH3)Cl* → AlH(CH3)* + Cl*", "face": "IrAl(110)", "about": "Part of a network of reactions for the thermal atomic layer deposition of IrAl on itself. The slab was cut from the crystal at rev-vdW-DF2's lattice (a = 3.006 Å), and is 6.5 Å thick, with its lowest 50% of atoms held and Al and Ir outermost. In rev-vdW-DF2 it had the lowest surface energy, by only 1 to 3%, of 8 endings of 5 low-index faces that aren't polar, each in its smallest cell, at chemical potentials midway between those of the film's equilibria with its two neighbouring solids. In rev-vdW-DF2's tests of this slab with Cl, CO and an adatom, a finer k-mesh than the energies' moved an energy of adsorption by up to 0.04 eV (2.2%), a wider cell (where the site was the same) by 0.02 eV (1.0%), and more held layers by 0.08 eV (4.1%), where the percentages are of those energies' mean size.", "method": "Plane-wave PAW DFT in our DFT code. rev-vdW-DF2 made the structures and vibrations, from starts that learned potentials proposed, and r²SCAN+rVV10, optB88-vdW and RPBE are single points on those structures. optB88-vdW is close kin to rev-vdW-DF2, so their agreement shows little, and RPBE has no dispersion, so it binds large fragments too weakly. A star marks what is adsorbed. Each fragment is alone in its cell on a clean face, where a film that grows is crowded and rough. Energies are electronic, with no zero-point energy unless they say so. The slab is Al32Ir32, with its lowest 32 atoms held, in a cell of 1.02 nm² by 25 Å, with a dipole correction. Its k-mesh is 2×2 shifted for structures and 3×3 for energies, which are extrapolated from a Gaussian smearing of 0.2 eV. Each energy had a search for lower electronic states. rev-vdW-DF2's also tested for a magnet, and the other methods have spin only where it found one. Wavenumbers are with the slab held still, so by the reduced mass the stretch of a bond to one of its atoms is too low, by up to about half where that atom is much the lighter. Reactants and products are each at their lowest found, and apart, from runs that aren't among those timed here. Free molecules and solids were relaxed in rev-vdW-DF2 too, in cells and meshes of their own, and each method has one cutoff for them and the slab. Atoms count as bonded within 1.22 times the sum of their covalent radii plus 0.1 Å, and hollows of different stacking aren't told apart.", "search": "The learned potential PET-MAD began 18 scans and 40 guesses with the bonds half made, and refined the lowest, which it also tried at 24 other places. Another learned potential climbed from 32 copies of the lowest tops. A second search began from a low pose of AlH(CH3)Cl* that DFT had relaxed, and DFT also tried pulling that apart. DFT tried 3 of the lowest paths, and a lower one may exist. Moves between sites and conformers are taken to be faster than the step. One calculator jumped between all these structures, which is the likely cause of any warning on its trajectory's energy.", "known_errors": ["Against 15 barriers of small molecules on Ru, Rh, Ir and NiAl, derived from measurements (three are those of functionals that match molecular beams, one of them RPBE), the mean absolute error was 0.41 eV (46% of the mean size) in rev-vdW-DF2, 0.50 (55%) in r²SCAN+rVV10, 0.35 (39%) in optB88-vdW and 0.16 (18%) in RPBE. On average rev-vdW-DF2 put the 7 from the gas 0.56 eV (77%) too low, the 5 splittings on the surface 0.29 eV (31%) too low and the 3 recombinations 0.28 eV (22%) too high. In rev-vdW-DF2, 29 differences between them of over 0.2 eV (0.87 on average) were 58% off, and 86% had the right sign. So rev-vdW-DF2 missed our pass mark (0.2 eV and 25%, with differences under 50% off and 85% right in sign). RPBE met it. Trends between faces are barely tested. No measured case had a halogen, a precursor or a large ligand, or was on Mo or a silicide.", "In all 26 whole reactions that were checked against tabulated enthalpies (of metal halides, carbonyls and RuO₄), all four methods put the way from the gaseous precursor to the film too far uphill, by a mean 1.6 to 1.9 eV a molecule (47% to 57% of the mean size). Their spread doesn't show this error, and how it's shared among the steps is unknown.", "A random 162 steps were searched again on PET-MAD alone, about three times as hard and from another seed. In rev-vdW-DF2 its top was over 0.1 eV lower (about 14% of a typical barrier) in 24, and that much higher in 11. Only 10 of the lower ones were converged saddles that lead to the products, and those were at most 0.5 eV lower.", "As a test of the program alone, VASP made r²SCAN+rVV10 single points on the same structures for 1099 steps of smaller fragments without spin. Its barriers differed from our DFT code's by a mean 0.004 eV (0.6% of their mean size), and by at most 0.03."], "outcome": "The top is a saddle that was converged on DFT's forces, with a negative curvature along its mode. DFT relaxations from its two sides gave the structures before and after it. Those could stop at 0.05 eV/Å, so either may be a shelf and no true minimum.", "top_above_the_reactants_eV": {"rev-vdW-DF2": 0.25, "r²SCAN+rVV10": 0.19, "optB88-vdW": 0.29, "RPBE": 0.32, "range": "0.13 eV, 50% of their mean size (0.10 eV without RPBE)"}, "top_above_the_free_molecule_eV": {"rev-vdW-DF2": -2.81, "r²SCAN+rVV10": -3.25, "optB88-vdW": -2.68, "RPBE": -1.99, "range": "1.26 eV, 47% of their mean size (0.57 eV without RPBE)", "signs": "agree"}, "reaction_energy_eV": {"rev-vdW-DF2": 0.23, "r²SCAN+rVV10": 0.16, "optB88-vdW": 0.31, "RPBE": 0.29, "range": "0.15 eV, 61% of their mean size (0.15 eV without RPBE)", "signs": "agree"}, "rates": {"about": "By transition-state theory, at kT/h over the highest in free energy of the top and the two sides, with no tunnelling, diffusion or count of equivalent paths. Where two fragments meet, a constant is per site, and is to be multiplied by both coverages. The adsorbate's atoms vibrate harmonically on a rigid slab, with imaginary modes and those under 50 cm⁻¹ raised to that, which understates the entropy of what is loosely bound.", "°C": [200, 300, 400], "forward": {"rev-vdW-DF2_zero_point_change_to_the_top_eV": -0.01, "rev-vdW-DF2_prefactor_over_the_top_at_300_°C_per_s": "3.3e+12", "log10_rate_constant_per_s": {"rev-vdW-DF2": [10.0, 10.4, 10.7], "r²SCAN+rVV10": [10.6, 10.9, 11.2], "optB88-vdW": [9.5, 10.0, 10.4], "RPBE": [9.2, 9.8, 10.2], "range": [1.4, 1.1, 1.0], "range_without_RPBE": [1.1, 0.9, 0.8]}}, "backward": {"rev-vdW-DF2_zero_point_change_to_the_top_eV": 0.01, "rev-vdW-DF2_prefactor_over_the_top_at_300_°C_per_s": "7.3e+11", "log10_rate_constant_per_s": {"rev-vdW-DF2": [11.6, 11.6, 11.7], "r²SCAN+rVV10": [11.5, 11.6, 11.6], "optB88-vdW": [12.0, 11.9, 11.9], "RPBE": [11.4, 11.5, 11.5], "range": [0.6, 0.4, 0.4], "range_without_RPBE": [0.5, 0.3, 0.3]}}, "from_the_gas": {"about": "Of an ideal gas that is trapped at every collision, and then either leaves or takes this step, on 15 sites a nm².", "collisions_per_site_and_s_at_10_Pa": [9100.0, 8300.0, 7600.0], "log10_chance_per_collision": {"rev-vdW-DF2": [0.0, 0.0, 0.0], "r²SCAN+rVV10": [0.0, 0.0, 0.0], "optB88-vdW": [0.0, 0.0, 0.0], "RPBE": [0.0, 0.0, 0.0], "range": [0.0, 0.0, 0.0], "range_without_RPBE": [0.0, 0.0, 0.0]}}}, "in_rev-vdW-DF2": {"apart": {"AlH(CH3)Cl*": "Al to 2 Al and 2 Ir; Cl to 1 Al; H to 1 Ir", "AlH(CH3)*": "Al to 2 Al and 2 Ir; H to 1 Ir", "Cl*": "Cl to 2 Al and 1 Ir"}, "along_the_path": {"before": {"eV_against_the_top_on_the_structures_mesh": -0.29, "parting_Al1–Cl6_Å": 2.28, "bonded": "Al to 2 Al and 2 Ir; Cl to 1 Al; H to 1 Ir"}, "top": {"eV_against_the_top_on_the_structures_mesh": 0.0, "parting_Al1–Cl6_Å": 2.75, "bonded": "Al to 2 Al and 2 Ir; Cl to 1 Al; H to 1 Ir"}, "after": {"eV_against_the_top_on_the_structures_mesh": -0.06, "parting_Al1–Cl6_Å": 3.31, "bonded": "Al to 2 Al and 2 Ir; Cl to 1 Al and 1 Ir; H to 1 Ir"}}, "at_the_top": {"bonds_to_the_slab_Å": {"Al1–Ir(s)": [2.45, 2.57], "Al1–Al(s)": [2.79, 3.09], "Cl6–Al(s)": [2.4], "H7–Ir(s)": [1.64]}, "own_bonds_Å": {"Al1–C2": 1.95, "C2–H3": 1.1, "C2–H4": 1.1, "C2–H5": 1.1, "Al1–Cl6": 2.75}, "bader_charge_e": 0.42, "bader_charges_e": {"Al1": 2.06, "C2": -0.73, "H3": 0.01, "H4": 0.02, "H5": 0.02, "Cl6": -0.73, "H7": -0.23}, "work_function_eV": {"clean": 5.22, "with_it": 4.96}, "d_band_centre_of_the_bonded_atoms_when_clean_eV": -1.69, "largest_move_of_a_slab_atom_Å": 0.17, "wavenumbers_cm-1": "89i 78 85 90 96 146 184 208 260 282 647 650 661 688 1174 1393 1397 1955 2936 3015 3025", "structure_Å": "Al1 0.00 0.00 1.87; C2 -0.30 0.22 3.78; H3 -1.07 0.98 3.96; H4 0.62 0.55 4.29; H5 -0.62 -0.73 4.25; Cl6 1.79 -2.08 2.09; H7 -1.18 -1.63 1.49; Al(s) -2.02 1.32 -0.06; Al(s) 1.58 -1.15 -0.11; Ir(s) 0.62 1.26 -0.14; Ir(s) -1.17 -1.19 -0.09"}}, "notes": ["No barrier was sought between the gas and its adsorbed state."], "doubts": ["Some of these results are doubtful; see the notes after them."], "notes_on_the_results": {"doubts": ["AlH(CH3)* is 0.80 eV higher in rev-vdW-DF2 in the lowest pose found with no bond past the usual limit."]}, "run_times": ["a search for a fragment's poses with the learned potential PET-MAD (71 atoms): 276 s on 16 vCPUs (Intel Xeon).", "a search for a step's saddles with the learned potential PET-MAD, 2 runs (71 atoms): 621 to 785 s each on 16 vCPUs (AMD EPYC, Intel Xeon).", "rev-vdW-DF2 search for a saddle and its ends in our DFT code, with the learned potential PET-MAD choosing the steps, 4 runs (71 atoms): 210 to 1,662 s each on 16 vCPUs (AMD EPYC).", "rev-vdW-DF2 relaxation of a slab in our DFT code (64 atoms): 18 s on 16 vCPUs (AMD EPYC).", "rev-vdW-DF2 single point on a slab in our DFT code, with a search for lower electronic states, 3 runs (64 to 71 atoms): 13 to 356 s each on 16 vCPUs (AMD EPYC, Intel Xeon).", "r²SCAN+rVV10 single point on a slab in our DFT code, with a search for lower electronic states, 2 runs (64 to 71 atoms): 78 to 79 s each on 16 vCPUs (AMD EPYC).", "optB88-vdW single point on a slab in our DFT code, with a search for lower electronic states, 2 runs (64 to 71 atoms): 30 to 136 s each on 16 vCPUs (AMD EPYC, Intel Xeon).", "RPBE single point on a slab in our DFT code, with a search for lower electronic states, 2 runs (64 to 71 atoms): 19 to 46 s each on 16 vCPUs (AMD EPYC, Intel Xeon).", "searches for saddles and their ends with a learned potential, and not DFT (71 atoms): 6 s on one shared H100.", "rev-vdW-DF2 force constants of an adsorbate by finite differences in our DFT code, 2 runs (71 atoms): 519 to 527 s each on 16 vCPUs (Intel Xeon)."]}